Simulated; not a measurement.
{"formula": "C17H10ClN3O2", "space_group": "P-1", "property": "spin–orbit splittings at the band edges", "method": {"name": "r²SCAN with spin–orbit coupling", "program": "dft", "known_error": "In our tests on 11 semiconductors with no atom heavier than tellurium, r²SCAN's split-off energies were typically 5% under the measured ones (in Carrier and Wei, arXiv:cond-mat/0403409), while its gaps are usually too narrow, and its spin splittings have had only one test against measurement (Sakano et al., arXiv:1205.3005)."}, "notes": ["The bands, and so the gap, were made self-consistent with spin–orbit coupling, with no atom moved.", "The crystal has an inversion, which with time reversal keeps every level twofold, so no band's spins are split.", "Coordinates of k are in the reciprocal axes of the conventional cell.", "The remaining notes are on the crystal's structure and ground state.", "In a crystal of molecules, the gap in r²SCAN+rVV10 was typically 35 to 45% narrower than by G₀W₀ in our tests."], "values": {"r²SCAN_gap_without_the_coupling_eV": 2.34, "r²SCAN_gap_with_the_coupling_eV": 2.34, "valence_top_at": "zone-boundary point k = (0, 0.5, 0.5)", "conduction_bottom_at": "zone-boundary point k = (0.5, 0, 0.5)", "valence_spin_splitting_meV": 0, "valence_spin_splitting_coefficient_α_eV_Å": 0, "conduction_spin_splitting_meV": 0, "conduction_spin_splitting_coefficient_α_eV_Å": 0}, "structure": {"cell": {"a": 5.86, "b": 7.333, "c": 15.31, "alpha": 85.77, "beta": 88.26, "gamma": 81.28}, "sites": [["C", "2i", 0.0022, 0.1833, 0.0811], ["C", "2i", -0.0062, 0.9327, 0.3933], ["C", "2i", 0.0175, 0.5633, 0.2281], ["C", "2i", 0.0412, 0.3435, 0.8572], ["C", "2i", 0.0929, 0.5307, 0.624], ["C", "2i", 0.0875, 0.6516, 0.0659], ["C", "2i", 0.1046, 0.919, 0.7471], ["C", "2i", 0.1216, 0.0332, 0.2211], ["C", "2i", 0.1514, 0.4462, 0.706], ["C", "2i", 0.1346, 0.3937, 0.3934], ["C", "2i", 0.1701, 0.9705, 0.6623], ["C", "2i", 0.1714, 0.086, 0.132], ["C", "2i", 0.2302, 0.76, 0.8842], ["C", "2i", 0.2215, 0.8903, 0.3636], ["C", "2i", 0.246, 0.485, 0.2458], ["C", "2i", 0.2876, 0.9354, 0.2784], ["C", "2i", 0.3032, 0.4013, 0.328], ["H", "2i", 0.0536, 0.1098, 0.5403], ["H", "2i", 0.1802, 0.3298, 0.4579], ["H", "2i", 0.2252, 0.5385, 0.5734], ["H", "2i", 0.2539, 0.5786, 0.0483], ["H", "2i", 0.3286, 0.3871, 0.7196], ["H", "2i", 0.3471, 0.9347, 0.6402], ["H", "2i", 0.3435, 0.0481, 0.1046], ["H", "2i", 0.3786, 0.4904, 0.1951], ["H", "2i", 0.4625, 0.8971, 0.254], ["H", "2i", 0.4813, 0.3446, 0.341], ["O", "2i", 0.2699, 0.8196, 0.7988], ["O", "2i", 0.3896, 0.6664, 0.9222], ["N", "2i", 0.0448, 0.2326, 0.9922], ["N", "2i", 0.2426, 0.2256, 0.8722], ["N", "2i", 0.2459, 0.158, 0.9528], ["Cl", "2i", 0.4235, 0.7788, 0.4384]], "relaxed_in": "r²SCAN+rVV10", "starting_structure": "a measured one from the Crystallography Open Database"}, "ground_state": {"method": "r²SCAN+rVV10", "program": "dft", "energy_above_hull_meV_per_atom": 322, "magnetic_order": "none"}, "notes_on_the_results": {"notes": ["Without the coupling, neither edge is a threefold level that lies clear of the other bands, so no split-off energy is given.", "The remaining notes are on the crystal's structure and ground state.", "Its volume ends 7% smaller than in the measured structure from which it began. The calculation leaves out thermal and zero-point expansion."]}, "run_times": {"this_property": ["r²SCAN single point, 2 runs (66 atoms): 14 s (18 k-points) and 25 s (72 k-points) on 16 vCPUs (Intel Xeon).", "r²SCAN single point with band energies, 2 runs (66 atoms, 18 k-points): 27 s (bands at 44 k-points) and 63 s (bands at 71 k-points) on 16 vCPUs (Intel Xeon).", "r²SCAN+SOC single point with band energies (66 atoms, 18 k-points, with a search for the band edges over many further k-points): 34 s on 16 vCPUs (Intel Xeon).", "Together these used 43 vCPU-minutes."]}}